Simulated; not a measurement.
{"formula": "K3CrH7", "space_group": "Fmm2", "property": "relaxed structure and formation energy", "method": {"name": "r²SCAN", "program": "dft", "known_error": "On compounds other than oxides and halides in our tests, it missed measured formation enthalpies by 0.06 eV per atom and volumes by 1.6% on average. Its competing phases and elements may have used any of our builds. Put on one zero, their energies agreed within 0.13 meV per atom in nine of ten, but about one magnetic run in fifty ended in another state."}, "notes": ["A learned potential took the relaxation's first steps, and DFT finished it. No distortion of lower symmetry was looked for, except any that an order of spins or orbitals brings, so the crystal may be unstable against one.", "The hull is built from a list of measured and predicted phases of these elements, in the same method. Most of those were relaxed by a learned potential and then loosely by DFT, which in a few left the potential's cell as it was.", "In our tests the cohesive energies of 22 transition metals missed by 0.4 eV per atom on average, and a compound carries its elements' errors in proportion.", "The formation energy leaves out zero-point energy, which matters with so much hydrogen.", "A label such as K1 counts that element's sites, in the structure's order.", "The formation energy is relative to bcc K, antiferromagnetic bcc Cr and H₂ molecules.", "Our list of phases has no other structure of this formula, so none was compared.", "Its gap is called direct or indirect in the zone of the magnetic cell, which is twice as large as the crystal's primitive cell and folds its bands.", "r²SCAN can choose the wrong magnetic order, or give one to a crystal that really has none."], "caution": "Some of these results are doubtful; see the notes after them.", "structure": {"cell": {"a": 8.422, "b": 8.732, "c": 8.203}, "sites": [["K", "4a", 0, 0, 0], ["K", "8b", 0.25, 0.25, 0.2345], ["Cr", "4a", 0, 0, 0.4777], ["H", "4a", 0, 0, 0.6836], ["H", "8c", 0, 0.2008, 0.4773], ["H", "8d", 0.1105, 0, 0.3129], ["H", "8d", 0.1912, 0, 0.5335]], "relaxed_in": "r²SCAN", "before_relaxation": {"source": "a calculated one from the Alexandria database", "space_group": "Fmm2", "cell": {"a": 8.381, "b": 8.713, "c": 8.21}, "sites": [["K", "4a", 0, 0, 0], ["K", "8b", 0.25, 0.25, 0.2357], ["Cr", "4a", 0, 0, 0.4797], ["H", "4a", 0, 0, 0.6857], ["H", "8c", 0, 0.2011, 0.4793], ["H", "8d", 0.1119, 0, 0.3144], ["H", "8d", 0.1924, 0, 0.5362]]}}, "values": {"formation_energy_eV_per_atom": -0.24, "energy_above_hull_meV_per_atom": 29, "cohesive_energy_eV_per_atom": 2.28, "band_gap_eV": 3.02, "gap_is_direct": false, "least_direct_gap_eV": 3.04, "density_g_per_cm3": 1.94, "volume_Å3_per_atom": 13.71, "magnetic_order": "antiferromagnetic", "kind_of_order_is_decided_in_this_method": true, "net_moment_μB_per_formula_unit": 0.0, "dimensions_of_bonding": 3, "is_polar": true, "nearest_neighbours_Å": {"Cr–H": 1.64, "K–H": 2.56}, "neighbours": {"K1": "7 H (1 at 2.59, 4 at 2.62 and 2 at 2.73 Å)", "K2": "10 H at 2.56 to 3.06 Å", "Cr": "7 H at 1.64 to 1.75 Å [CrH₇ pentagonal bipyramid]", "H1": "1 Cr at 1.69 Å and 5 K (1 at 2.59 and 4 at 3.06 Å)", "H2": "1 Cr at 1.75 Å and 5 K (1 at 2.62, 2 at 2.93 and 2 at 3.01 Å)", "H3 and H4": "1 Cr at 1.64 to 1.67 Å and 3 K at 2.56 to 2.78 Å"}, "shortest_distances_of_other_pairs_Å": {"K–K": 3.59, "K–Cr": 3.63}, "lowest_mixture_of_other_formulas": [{"formula": "K3CrH6", "space_group": "Fm-3m", "share_of_atoms": 0.909, "formation_energy_eV_per_atom": -0.296, "structure_is_from": "Alexandria"}, {"formula": "H2", "share_of_atoms": 0.091}], "energy_above_that_mixture_meV_per_atom": 29}, "notes_on_the_results": {"notes": ["The relaxed crystal is itself among the listed phases, one from Alexandria.", "Without a U, the gap in r²SCAN of a compound with moments on an open d shell can be several times too narrow."]}, "run_times": {"relaxation_and_ground_state": ["The learned potential PET-OMat, first guess at the structure, which DFT may not use (11 atoms): 8 s on 4 vCPUs (Intel Xeon).", "r²SCAN single point, 10 runs: from 9 s (11 atoms, 4×4×4 k-mesh, spin-polarised) to 43 s (22 atoms, 144 k-points, spin-polarised) on 4 vCPUs, summing to 3.2 min.", "r²SCAN relaxation (11 atoms, 4×4×4 k-mesh, spin-polarised, 5 steps): 21 s on 4 vCPUs (Intel Xeon 6975P-C).", "r²SCAN single point with band energies, 2 runs (22 atoms, 144 k-points, spin-polarised): 59 s (bands at 15 k-points) and 2.1 min (bands at 59 k-points) on 4 vCPUs (Intel Xeon).", "Together these used 27 vCPU-minutes."]}}